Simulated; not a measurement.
{"formula": "Sr5(PO4)3F", "space_group": "P6_3/m", "property": "core-level shift in X-ray photoemission", "of": {"line": "F 1s", "reference": "LiF, in space group 225"}, "method": {"name": "r²SCAN without spin–orbit coupling, with a core electron taken out of one atom in a supercell of 84 atoms, and the valence electrons relaxed (ΔSCF). Our own script subtracts the reference crystal's result", "program": "VASP 6.6.1, with our DFT code and pydefect 0.10.1 for a charged supercell's images", "known_error": "We have set no line of F against a measurement. Counted from the valence band's top, O's line in four ionic oxides came out 1.1 to 1.4 eV too high in our tests, and any such error in the reference's line makes this shift too low, unless this crystal shares it."}, "notes": ["The hole leaves the supercell charged. The screening part includes a correction of +0.66 eV for its periodic images, with the electrons' permittivity of 2.7 that our DFT code gives in r²SCAN.", "Counted from the valence band's top, as the known error's measurements of such crystals are too, a shift tells as much of that top as of the atom's charge. Counted from the Fermi level, as most spectra are, the line would lie higher by up to that top's real distance from the conduction band. The top is r²SCAN's, whose error differs between kinds of state, so a small shift between two crystals with unlike tops may be the functional's.", "The reference is counted from its valence band's top, so the shift is higher than it would be from its Fermi level, by up to its gap. The reference's hole is corrected for its periodic images, and that is subtracted with it.", "A positive shift is a higher binding energy than the reference's. The initial-state part is from the level's depth in the ground state, and the screening part is positive where the hole is screened less well than in the reference. Satellites, vibrations and surfaces are left out.", "The level's depth is from the crystal's own cell, and the screening part from two runs of the supercell with the same settings, with the hole and without. There the hole's atom is a species of its own, and the others may have softer PAW files.", "The reference was calculated at its measured structure.", "The remaining notes are on the crystal's structure and ground state.", "The gap in r²SCAN is typically 20 to 30% too narrow, by our tests."], "structure": {"cell": {"a": 9.725, "c": 7.299}, "sites": [["Sr", "4f", "1/3", "2/3", -0.0003], ["Sr", "6h", 0.0143, 0.2545, 0.25], ["P", "6h", 0.4001, 0.3679, 0.25], ["O", "6h", 0.1494, 0.6688, 0.25], ["O", "6h", 0.5362, 0.1197, 0.25], ["O", "12i", 0.0845, 0.3448, 0.5789], ["F", "2a", 0, 0, 0.25]], "relaxed_in": "r²SCAN", "starting_structure": "a measured one from the Crystallography Open Database"}, "values": {"binding_energy_shift_eV": 0.79, "initial_state_part_eV": 1.62, "screening_part_eV": -0.83, "counted_from": "the valence band's top", "reference_counted_from": "the valence band's top"}, "ground_state": {"method": "r²SCAN", "program": "our DFT code", "energy_above_hull_meV_per_atom": 0, "magnetic_order": "none"}, "notes_on_the_results": {"notes": ["Only the shift is given, since we have no measured line of the reference to set a scale."]}, "run_times": {"this_property": ["Our DFT code, r²SCAN DFPT permittivity and Born charges with their ground state (42 atoms, 36 k-points, further k-points of its own for the field's response): 39 s on 16 vCPUs (AMD EPYC).", "pydefect, image-charge correction, 2 runs: 2 s each on 4 vCPUs (AMD EPYC).", "Our DFT code, r²SCAN DFPT permittivity and Born charges with their ground state (2 atoms, 8×8×8 k-mesh, further k-points of its own for the field's response): 19 s on 4 vCPUs (Intel Xeon).", "Its runs, timed or not, include those on its reference."]}}